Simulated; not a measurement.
{"formula": "Pb2MgReO6", "space_group": "Fm-3m", "property": "relaxed structure and formation energy", "method": {"name": "r²SCAN", "program": "dft", "known_error": "On oxides and halides in our tests, it missed measured formation enthalpies by 0.07 eV per atom and volumes by 1% on average. Its competing phases and elements may have used one too. Put on one zero, their energies agreed within 0.13 meV per atom in nine of ten, but about one magnetic run in fifty ended in another state."}, "notes": ["A learned potential took the relaxation's first steps, and DFT finished it. No distortion of lower symmetry was looked for, except any that an order of spins or orbitals brings, so the crystal may be unstable against one.", "The values with spin–orbit coupling rest on a further run, with no atom moved and the spins started along c. All the others leave it out. In our tests on four compounds of Pb, formation energies lay 0.12 eV per atom below measured enthalpies on average without the coupling, and 0.03 below with it.", "The hull is built from a list of measured and predicted phases of these elements, in the same method. Most of those were relaxed by a learned potential and then loosely by DFT, which in a few left the potential's cell as it was.", "In our tests the cohesive energies of 22 transition metals missed by 0.4 eV per atom on average, and a compound carries its elements' errors in proportion.", "Without spin–orbit coupling, which lowers free atoms of Tl, Pb, Bi and Po, the cohesive energy is too high.", "The states at the Fermi level are averaged over about 0.1 eV.", "The formation energy is relative to fcc Pb, hcp Mg, hcp Re and O₂ molecules.", "Our list of phases has no other structure of this formula, so none was compared.", "The relaxed crystal is itself among the listed phases, one from the Materials Project.", "Without a U, r²SCAN can turn an insulating oxide or halide with moments into a metal.", "The magnetic orders were compared without spin–orbit coupling, which is strong on Re, and can change which is lowest.", "r²SCAN can give a metal moments that are too large, or that the real one lacks, and can choose the wrong order."], "caution": "Some of these results are doubtful; see the notes after them.", "structure": {"cell": {"a": 7.947}, "sites": [["Pb", "8c", 0.25, 0.25, 0.25], ["Mg", "4a", 0, 0, 0], ["Re", "4b", 0.5, 0.5, 0.5], ["O", "24e", 0.2596, 0, 0]], "relaxed_in": "r²SCAN", "before_relaxation": {"source": "a calculated one from the Materials Cloud three-dimensional crystals database, as copied in the data set Massive Atomic Diversity", "space_group": "Fm-3m", "cell": {"a": 7.924}, "sites": [["Pb", "8c", 0.25, 0.25, 0.25], ["Mg", "4a", 0, 0, 0], ["Re", "4b", 0.5, 0.5, 0.5], ["O", "24e", 0.2594, 0, 0]]}}, "values": {"formation_energy_eV_per_atom": -1.803, "energy_above_hull_meV_per_atom": 18, "cohesive_energy_eV_per_atom": 5.0, "band_gap_eV": 0.0, "states_at_fermi_level_per_eV_per_atom": 0.32, "unenhanced_sommerfeld_coefficient_mJ_per_K2_per_mol_of_atoms": 0.76, "density_g_per_cm3": 9.54, "volume_Å3_per_atom": 12.55, "magnetic_order": "ferromagnetic", "kind_of_order_is_decided_in_this_method": true, "net_moment_μB_per_formula_unit": 1.0, "formation_energy_with_spin_orbit_eV_per_atom": -1.728, "band_gap_with_spin_orbit_eV": 0.0, "states_at_fermi_level_with_spin_orbit_per_eV_per_atom": 0.33, "dimensions_of_bonding": 3, "is_polar": false, "nearest_neighbours_Å": {"Re–O": 1.91, "Mg–O": 2.06, "Pb–O": 2.81}, "neighbours": {"Pb": "12 O at 2.81 Å [PbO₁₂ cuboctahedron]", "Mg": "6 O at 2.06 Å [MgO₆ octahedron]", "Re": "6 O at 1.91 Å [ReO₆ octahedron]", "O": "1 Re at 1.91 Å, 1 Mg at 2.06 Å and 4 Pb at 2.81 Å"}, "shortest_distances_of_other_pairs_Å": {"Pb–Mg": 3.44, "Pb–Re": 3.44, "Pb–Pb": 3.97, "Mg–Re": 3.97}, "lowest_mixture_of_other_formulas": [{"formula": "PbReO4", "space_group": "Cmcm", "share_of_atoms": 0.6, "formation_energy_eV_per_atom": -1.628, "structure_is_by_analogy": true}, {"formula": "MgO", "space_group": "Fm-3m", "share_of_atoms": 0.2, "formation_energy_eV_per_atom": -2.973, "structure_is_from": "the Materials Project"}, {"formula": "PbO", "space_group": "P4/nmm", "share_of_atoms": 0.2, "formation_energy_eV_per_atom": -1.248, "structure_is_from": "the Materials Project"}], "energy_above_that_mixture_meV_per_atom": 18}, "notes_on_the_results": {"notes": ["The Re ions lie on a symmetry axis and, by a rough count from the net moment, may have their d level partly filled. Uniform strains that split it led to no clearly lower state, but no run started from a Jahn–Teller distortion that alternates from ion to ion. So r²SCAN could have missed a gap that needs such a distortion, or an order of the orbitals or charges."]}, "run_times": {"relaxation_and_ground_state": ["r²SCAN single point, 12 runs: from 4 s (10 atoms, 4×4×4 k-mesh, spin-polarised) to 90 s (40 atoms, 128 k-points, spin-polarised, light settings) on 4 vCPUs, summing to 2.9 min.", "r²SCAN relaxation, 4 runs (spin-polarised): from 14 s (10 atoms, 9×9×9 k-mesh, 2 steps) to 37 s (20 atoms, 196 k-points, 7 steps) on 4 vCPUs, summing to 95 s.", "r²SCAN relaxation (20 atoms, 512 k-points, spin-polarised, 2 steps): 10 s on 16 vCPUs (AMD EPYC).", "r²SCAN single point with band energies, 2 runs (10 atoms, 1,024 k-points, spin-polarised): 9 s (bands at 5 k-points) and 36 s (bands at 72 k-points) on 4 vCPUs (Intel Xeon).", "r²SCAN single point with density of states (10 atoms, 5×5×5 k-mesh, 10×10×10 k-mesh for the density of states, spin-polarised): 7 s on 4 vCPUs (Intel Xeon 6975P-C).", "r²SCAN+SOC single point with density of states (10 atoms, 5×5×5 k-mesh, 10×10×10 k-mesh for the density of states): 1.8 min on 4 vCPUs (Intel Xeon 6975P-C).", "Together these used 31 vCPU-minutes."]}}